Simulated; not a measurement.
{"formula": "C18H34N4O10U", "space_group": "P-1", "property": "electric field gradients and quadrupole couplings", "method": {"name": "r²SCAN+rVV10", "program": "dft", "known_error": "In our tests on 74 crystals, 83 quadrupole couplings of various elements lay typically 10% from the measured ones, and within 25% four times in five, though small ones can be far off."}, "notes": ["The gradients are for atoms at rest. Vzz is the tensor's principal value of largest size. A coupling is the size of eQVzz/h, for the isotope's tabulated quadrupole moment Q (Stone, IAEA, INDC(NDS)-0833, 2021). A site's number counts its element's sites in the structure's order. The gradients are calculated with harder PAW data than usual, which can change the gradients at elements other than U by about a tenth.", "Spin–orbit coupling is left out, which can move the gradients at and beside U. In our tests it moved some heavy elements' by next to nothing, and Bi's in Bi₂Se₃ by over half.", "Our tests had no ²H, and no ¹⁴N in a molecule. Where water or a CH₃, NH₃ or NH₄ group turns, a measured coupling is an average, and can be far smaller.", "The remaining notes are on the crystal's structure and ground state.", "In a crystal of molecules, the gap in r²SCAN+rVV10 was typically 35 to 45% narrower than by G₀W₀ in our tests.", "With spin–orbit coupling a gap in r²SCAN+rVV10 is usually too narrow, so it needn't be nearer the real one than the gap without."], "caution": "Some of these results are doubtful; see the notes after them.", "structure": {"cell": {"a": 7.121, "b": 8.916, "c": 10.146, "alpha": 105.45, "beta": 102.95, "gamma": 98.11}, "sites": [["N", "2i", 0.2312, 0.2458, 0.2712], ["N", "2i", 0.2773, 0.3022, 0.7609], ["H", "2i", 0.0262, 0.7142, 0.5017], ["H", "2i", 0.0832, 0.8642, 0.4247], ["H", "2i", 0.1081, 0.6723, 0.2111], ["H", "2i", 0.1111, 0.5202, 0.2902], ["H", "2i", 0.1419, 0.6225, 0.9538], ["H", "2i", 0.1903, 0.4497, 0.9982], ["H", "2i", 0.1827, 0.6548, 0.7272], ["H", "2i", 0.2137, 0.4985, 0.5891], ["H", "2i", 0.2649, 0.7621, 0.4822], ["H", "2i", 0.2851, 0.9445, 0.7389], ["H", "2i", 0.3823, 0.5856, 0.9779], ["H", "2i", 0.3737, 0.8864, 0.2981], ["H", "2i", 0.4228, 0.3273, 0.6056], ["H", "2i", 0.4105, 0.5955, 0.7439], ["H", "2i", 0.3966, 0.0534, 0.5713], ["H", "2i", 0.4717, 0.0781, 0.8836], ["H", "2i", 0.4224, 0.6174, 0.2191], ["U", "1a", 0, 0, 0], ["C", "2i", 0.0481, 0.6239, 0.2847], ["C", "2i", 0.1082, 0.7479, 0.4313], ["C", "2i", 0.1762, 0.4388, 0.7792], ["C", "2i", 0.2255, 0.5289, 0.9378], ["C", "2i", 0.2352, 0.1802, 0.8088], ["C", "2i", 0.2511, 0.5521, 0.704], ["C", "2i", 0.3694, 0.0671, 0.7818], ["C", "2i", 0.4497, 0.2964, 0.7038], ["C", "2i", 0.4724, 0.1235, 0.6812], ["O", "2i", 0.1021, 0.1656, 0.8706], ["O", "2i", 0.135, 0.1127, 0.2679], ["O", "2i", 0.2088, 0.9133, 0.9918], ["O", "2i", 0.2224, 0.2645, 0.1498], ["O", "2i", 0.3238, 0.3484, 0.3812]], "relaxed_in": "r²SCAN+rVV10", "starting_structure": "a measured one from the Crystallography Open Database"}, "values": {"sites": {"N1": {"Vzz_1e21_V_per_m2": 0.48, "asymmetry": 0.48, "isotope": "14N", "quadrupole_coupling_size_MHz": 0.239, "highest_NQR_line_MHz": 0.208}, "N2": {"Vzz_1e21_V_per_m2": -6.29, "asymmetry": 0.1, "isotope": "14N", "quadrupole_coupling_size_MHz": 3.11, "highest_NQR_line_MHz": 2.41}, "H1": {"Vzz_1e21_V_per_m2": 2.7, "asymmetry": 0.03, "isotope": "2H", "quadrupole_coupling_size_MHz": 0.186, "highest_NQR_line_MHz": 0.141}, "H2": {"Vzz_1e21_V_per_m2": 2.67, "asymmetry": 0.03, "isotope": "2H", "quadrupole_coupling_size_MHz": 0.185, "highest_NQR_line_MHz": 0.14}, "H3": {"Vzz_1e21_V_per_m2": 2.66, "asymmetry": 0.04, "isotope": "2H", "quadrupole_coupling_size_MHz": 0.184, "highest_NQR_line_MHz": 0.14}, "H4": {"Vzz_1e21_V_per_m2": 2.65, "asymmetry": 0.04, "isotope": "2H", "quadrupole_coupling_size_MHz": 0.183, "highest_NQR_line_MHz": 0.139}, "H5": {"Vzz_1e21_V_per_m2": 2.68, "asymmetry": 0.04, "isotope": "2H", "quadrupole_coupling_size_MHz": 0.185, "highest_NQR_line_MHz": 0.141}, "H6": {"Vzz_1e21_V_per_m2": 2.66, "asymmetry": 0.03, "isotope": "2H", "quadrupole_coupling_size_MHz": 0.184, "highest_NQR_line_MHz": 0.139}, "H7": {"Vzz_1e21_V_per_m2": 2.7, "asymmetry": 0.04, "isotope": "2H", "quadrupole_coupling_size_MHz": 0.187, "highest_NQR_line_MHz": 0.142}, "H8": {"Vzz_1e21_V_per_m2": 2.68, "asymmetry": 0.03, "isotope": "2H", "quadrupole_coupling_size_MHz": 0.185, "highest_NQR_line_MHz": 0.14}, "H9": {"Vzz_1e21_V_per_m2": 2.7, "asymmetry": 0.03, "isotope": "2H", "quadrupole_coupling_size_MHz": 0.187, "highest_NQR_line_MHz": 0.141}, "H10": {"Vzz_1e21_V_per_m2": 2.68, "asymmetry": 0.03, "isotope": "2H", "quadrupole_coupling_size_MHz": 0.185, "highest_NQR_line_MHz": 0.14}, "H11": {"Vzz_1e21_V_per_m2": 2.69, "asymmetry": 0.04, "isotope": "2H", "quadrupole_coupling_size_MHz": 0.186, "highest_NQR_line_MHz": 0.141}, "H12": {"Vzz_1e21_V_per_m2": 2.67, "asymmetry": 0.01, "isotope": "2H", "quadrupole_coupling_size_MHz": 0.185, "highest_NQR_line_MHz": 0.139}, "H13": {"Vzz_1e21_V_per_m2": 2.57, "asymmetry": 0.07, "isotope": "2H", "quadrupole_coupling_size_MHz": 0.177, "highest_NQR_line_MHz": 0.136}, "H14": {"Vzz_1e21_V_per_m2": 2.67, "asymmetry": 0.04, "isotope": "2H", "quadrupole_coupling_size_MHz": 0.184, "highest_NQR_line_MHz": 0.14}, "H15": {"Vzz_1e21_V_per_m2": 2.65, "asymmetry": 0.02, "isotope": "2H", "quadrupole_coupling_size_MHz": 0.183, "highest_NQR_line_MHz": 0.138}, "H16": {"Vzz_1e21_V_per_m2": 2.55, "asymmetry": 0.02, "isotope": "2H", "quadrupole_coupling_size_MHz": 0.176, "highest_NQR_line_MHz": 0.133}, "H17": {"Vzz_1e21_V_per_m2": 2.56, "asymmetry": 0.06, "isotope": "2H", "quadrupole_coupling_size_MHz": 0.177, "highest_NQR_line_MHz": 0.136}, "U": {"Vzz_1e21_V_per_m2": 105, "asymmetry": 0.36, "Vzz_axis": "towards a neighbouring O"}, "C1": {"Vzz_1e21_V_per_m2": -0.93, "asymmetry": 0.97}, "C2": {"Vzz_1e21_V_per_m2": 0.52, "asymmetry": 0.3}, "C3": {"Vzz_1e21_V_per_m2": 3.57, "asymmetry": 0.04}, "C4": {"Vzz_1e21_V_per_m2": 0.92, "asymmetry": 0.54}, "C5": {"Vzz_1e21_V_per_m2": 4.24, "asymmetry": 0.39}, "C6": {"Vzz_1e21_V_per_m2": 0.89, "asymmetry": 0.17}, "C7": {"Vzz_1e21_V_per_m2": 1.1, "asymmetry": 0.48}, "C8": {"Vzz_1e21_V_per_m2": 3.71, "asymmetry": 0.29}, "C9": {"Vzz_1e21_V_per_m2": 1.1, "asymmetry": 0.85}, "O1": {"Vzz_1e21_V_per_m2": -11.7, "asymmetry": 0.95, "isotope": "17O", "quadrupole_coupling_size_MHz": 7.22, "highest_NQR_line_MHz": 1.93}, "O2": {"Vzz_1e21_V_per_m2": 20.6, "asymmetry": 0.55, "isotope": "17O", "quadrupole_coupling_size_MHz": 12.7, "highest_NQR_line_MHz": 3.63}, "O3": {"Vzz_1e21_V_per_m2": -0.66, "asymmetry": 0.19, "isotope": "17O", "quadrupole_coupling_size_MHz": 0.411, "highest_NQR_line_MHz": 0.122}, "O4": {"Vzz_1e21_V_per_m2": 20.6, "asymmetry": 0.54, "isotope": "17O", "quadrupole_coupling_size_MHz": 12.8, "highest_NQR_line_MHz": 3.64}, "O5": {"Vzz_1e21_V_per_m2": -20.6, "asymmetry": 0.85, "isotope": "17O", "quadrupole_coupling_size_MHz": 12.7, "highest_NQR_line_MHz": 3.46}}}, "ground_state": {"method": "r²SCAN+rVV10", "program": "dft", "energy_above_hull_meV_per_atom": 236, "magnetic_order": "none"}, "notes_on_the_results": {"notes": ["Where the asymmetry is near 1, Vzz's sign and axis say little.", "The remaining notes are on the crystal's structure and ground state.", "Its volume ends 6% smaller than in the measured structure from which it began. The calculation leaves out thermal and zero-point expansion."]}, "run_times": {"this_property": ["r²SCAN+rVV10 single point with electric field gradients (67 atoms, 80 k-points, 800 eV cutoff): 2.0 min on 16 vCPUs (AMD EPYC)."]}}